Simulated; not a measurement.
{"formula": "MnRuIrGe", "space_group": "F-43m", "property": "magnetic moments under pressure", "method": {"name": "r²SCAN, from cells of slightly less and more volume with the shape and atoms relaxed, at 0 K", "program": "dft", "known_error": "In our tests of r²SCAN on three strongly magnetic metals, the net moment's fall with pressure was within 12% of the measured one in two of them, but three times too small in YFe₂, and in 29 crystals whose d ln m/d ln V was 1 or more, another meta-GGA found no magnetic order in half, and typically differed by a factor of two in the rest."}, "notes": ["The values leave out spin–orbit coupling.", "The remaining notes are on the crystal's structure and ground state.", "r²SCAN can give a metal moments that are too large, or that the real one lacks, and can choose the wrong order."], "caution": "The crystal's structure or ground state is in some doubt; see the notes after the results.", "structure": {"cell": {"a": 6.023}, "sites": [["Mn", "4a", 0, 0, 0], ["Ru", "4c", 0.25, 0.25, 0.25], ["Ir", "4d", 0.75, 0.75, 0.75], ["Ge", "4b", 0.5, 0.5, 0.5]], "relaxed_in": "r²SCAN", "starting_structure": "a calculated one from the Alexandria database"}, "values": {"log_moment_slope_with_log_volume": 0.43, "hydrostatic_bulk_modulus_GPa": 238}, "ground_state": {"method": "r²SCAN", "program": "dft", "energy_above_hull_meV_per_atom": 19, "magnetic_order": "antiferromagnetic"}, "notes_on_the_results": {"notes": ["With 2% less and more volume (steps of 0.02 in ln V), and the shape and atoms relaxed, in the same magnetic order, the pressure changes by +5.00 and −4.53 GPa, which is a bulk modulus of 238 GPa.", "The integral of the spin density's size, which is 1.14 μB per atom, changes by −0.87% when squeezed and by +0.87% when stretched, so d ln m/d ln V is 0.43.", "The remaining notes are on the crystal's structure and ground state.", "In its magnetic order, a distortion strains the crystal by up to 0.2% and shifts atoms by up to 0.03 Å, which is averaged out in the structure that is given."]}, "run_times": {"this_property": ["r²SCAN relaxation in a fixed cell, 5 runs (16 atoms, 432 k-points, spin-polarised): from 20 s (1 step) to 2.7 min (3 steps) on 16 vCPUs, summing to 5.4 min."]}}